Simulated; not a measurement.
{"formula": "Ca5Mg4Ag", "space_group": "P4/mmm", "property": "optical response and colour of a metal", "method": {"name": "r²SCAN", "program": "dft", "known_error": "In our tests on 21 metals, its reflectance near 633 nm missed the measured one by 4 percentage points in the median, but by 19 to 28 in copper, TiN and AuAl₂, and in an earlier test by 38 in VN."}, "notes": ["The spectrum is that of independent particles, without local fields or spin–orbit coupling. The free electrons' damping isn't calculated, but taken as 0.1 eV. The transitions between bands are smeared by 0.1 eV, and their lifetimes, which would smooth peaks and dips, are left out.", "A reflectance is a flat surface's at normal incidence, and the colour is that of its mirror reflection in daylight. They and ε are means over polarisations. The film is free-standing and has that mean ε, and the sunlight is AM1.5G. The sphere is far smaller than the wavelength, and a value for a range is a mean over photon energy.", "The lowest plasmon is taken as the first energy at which ε₁ rises through zero with an ε₂ under 2, or under 5 if that zero is sharp. The strongest peak of energy loss can lie far higher. Over 8 eV ε₁ often grazes zero, so the plasmon can be many eV wide, and another zero could have counted. Its energy hasn't been tested against measurement."], "values": {"unscreened_plasma_energy_of_free_electrons_eV": 5.28, "least_unscreened_plasma_energy_over_polarisations_eV": 5.06, "polarisation_of_plasmon_and_onset": "none, as they are those of the mean ε", "lowest_plasmon_eV": 9.71, "interband_onset_eV": null, "reflectance_percent": {"450 nm": 57, "550 nm": 56, "633 nm": 59, "650 nm": 60}, "permittivity_at_633_nm": {"ε1": -6.1, "ε2": 8.3}, "interband_ε2": {"0.5 eV": 20, "0.75 eV": 6.2, "1 eV": 5.6, "1.25 eV": 9.7, "1.5 eV": 7.4, "2 eV": 7.9, "3 eV": 5.3, "5 eV": 2.2}, "plasmonic_quality_−ε1/ε2_at_633_nm": 0.74, "colour_CIELAB": {"L*": 80, "a*": 2, "b*": 0, "C*": 2}, "sunlight_absorbed_by_an_opaque_piece_percent": 29, "daylight_through_a_10_nm_film_percent": 45, "width_of_hyperbolic_range_eV": 0.0, "absorption_of_a_small_sphere_in_water_um2_per_um3": {"400 to 700 nm": 37, "700 to 1350 nm": 7.0}, "mean_interband_ε2_from_800_to_2500_nm": 8.4}, "structure": {"cell": {"a": 3.851, "c": 20.163}, "sites": [["Ca", "1a", 0, 0, 0], ["Ca", "2g", 0, 0, 0.2064], ["Ca", "2g", 0, 0, 0.4127], ["Mg", "2h", 0.5, 0.5, 0.1035], ["Mg", "2h", 0.5, 0.5, 0.3083], ["Ag", "1d", 0.5, 0.5, 0.5]], "relaxed_in": "r²SCAN", "starting_structure": "a calculated one from the Alexandria database"}, "ground_state": {"method": "r²SCAN", "program": "dft", "energy_above_hull_meV_per_atom": 40, "magnetic_order": "none"}, "notes_on_the_results": {"notes": ["The free electrons' plasma energy is 5.28 eV (5.4 across c and 5.1 along c). With the transitions between bands, the lowest plasmon lies at 9.71 eV, where the mean ε₁ rises through zero and ε₂, with the free electrons' part, is 0.21.", "Up to 8 eV, the mean ε₂ of the transitions between bands has local peaks of 9.8 at 1.2 eV and 2.7 at 5.7 eV. It is already over 1 at 0.3 eV, the lowest energy that is looked at, so no onset is given. A clear window, in which it stays under 1 just above the plasmon, is looked for only where the plasmon lies under 5 eV.", "Between 0.5 and 5 eV, a small sphere of it in water absorbs with its most prominent peak at 4.26 eV, where its cross-section for each volume is 152 μm² per μm³ and ε is −2.5 + 2.3i for the polarisation that absorbs most. The sphere's plasmon needs ε₁ near −3.5 and a small ε₂."]}, "run_times": {"this_property": ["r²SCAN single point with independent-particle optics (10 atoms, 256 k-points, 128-point k-mesh for the optics, 166 bands, k·p interpolation between the k-points): 1.9 min on 4 vCPUs (AMD EPYC)."]}}